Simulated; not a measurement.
{"formula": "BeSiAsP", "space_group": "Cc", "property": "vacancy", "of": {"defect": "As vacancy", "charge": 0}, "method": {"name": "r²SCAN supercell, relaxed in a fixed cell", "program": "dft", "known_error": "In 25 pure metals the vacancy's energy was 0.3 eV from the measured one on average and up to 1.1 eV off, and five vacancies other than O's in compounds with a gap were 0.2 to 1.1 eV too low; no alloy or metallic compound was checked, and of magnetic compounds only two oxides, whose O vacancies were 0.3 and 0.9 eV too high."}, "notes": ["It is in a supercell of 64 atoms that repeats every 10.5 Å.", "In the compound the chemical potential of As is at most its element's, and wherever it is lower, the vacancy costs less by as much.", "Only the neutral defect was calculated, though in a crystal with a gap a charged one may cost less.", "The remaining notes are on the crystal's structure and ground state.", "The gap in r²SCAN is typically 20 to 30% too narrow, by our tests."], "values": {"formation_energy_with_its_atom_put_in_its_element_eV": 3.44, "the_same_with_no_atom_moved_eV": 3.89, "element_as": "black As (space group Cmce, not its usual form)", "change_of_net_moment_muB": 1.0}, "structure": {"cell": {"a": 7.39, "b": 7.39, "c": 6.372, "beta": 125.22}, "sites": [["Be", "4a", 0, 0.133, 0], ["Si", "4a", 0.0134, 0.3807, 0.4999], ["As", "4a", 0.1241, 0.1164, 0.7501], ["P", "4a", 0.1392, 0.3685, 0.2499]], "relaxed_in": "r²SCAN", "starting_structure": "a calculated one from the Open Quantum Materials Database"}, "ground_state": {"method": "r²SCAN", "program": "dft", "energy_above_hull_meV_per_atom": 4, "magnetic_order": "none"}, "notes_on_the_results": {"notes": ["Relaxing moves the nearest atoms: 2 Be by 0.28 Å outwards; 2 Si by 0.25 Å inwards. The only distance that shortens by 0.4 Å or more, to under 3.6 Å, is Si–Si, from 3.74 to 3.31 Å.", "The crystal's gap in r²SCAN is 1.35 eV, and the vacancy leaves 1.0 electrons in it, about 0.6 eV above the valence band. Its empty levels lie down to about 0.1 eV under the conduction band.", "A learned potential (PET-OMat) gave DFT its first guess, and found no other low minimum by pushing the atoms around this vacancy."]}, "run_times": {"this_property": ["The learned potential PET-OMat, relaxations of a supercell with a vacancy (63 atoms, 1 defect position): 28 s on 16 vCPUs (Intel Xeon).", "r²SCAN relaxation in a fixed cell, 3 runs (9 k-points): from 24 s (64 atoms, 4 steps) to 47 s (63 atoms, spin-polarised, 5 steps) on 16 vCPUs (AMD EPYC), summing to 97 s.", "r²SCAN single point, 4 runs (63 atoms, spin-polarised): from 27 s (9 k-points) to 47 s (16 k-points) on 16 vCPUs (AMD EPYC), summing to 2.3 min.", "r²SCAN single point, 2 runs (8 atoms): 8 s (72 k-points) and 11 s (128 k-points) on 4 vCPUs (AMD EPYC).", "Together these used 72 vCPU-minutes.", "Its runs, timed or not, include those on the perfect crystal, but not any shared ones behind its element's energy."]}}